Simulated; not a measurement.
{"formula": "OsBr2Cl2", "space_group": "Cmmm", "property": "effective masses", "method": {"name": "r²SCAN+rVV10 without spin–orbit coupling or phonons, as the bare bands' conductivity masses, averaged over each edge's carriers at 300 K", "program": "The DFT code and BoltzTraP2 26.3.1", "known_error": "We have no test on magnets, whose masses depend strongly on the functional."}, "notes": ["A carrier's mass is the harmonic mean over directions.", "The distance to the next band is the least at one k-point, among the states within 0.1 eV of the edge.", "Spin–orbit coupling on its heavy atoms can change the masses markedly.", "The moments are held in their order, which a real crystal may have lost at 300 K. Another order, even of nearly the same energy, can halve or double a heavy mass.", "The remaining notes are on the crystal's structure and ground state.", "Without a U, the gap in r²SCAN+rVV10 of a compound with moments on an open d shell can be several times too narrow.", "The magnetic orders were compared without spin–orbit coupling, which is strong on Os, and can change which is lowest.", "r²SCAN+rVV10 can choose the wrong magnetic order, or give one to a crystal that really has none."], "caution": "Some of these results are doubtful; see the notes after them.", "structure": {"cell": {"a": 7.929, "b": 8.513, "c": 3.745}, "sites": [["Os", "2a", 0, 0, 0], ["Br", "4j", 0, 0.1978, 0.5], ["Cl", "4g", 0.2862, 0, 0]], "relaxed_in": "r²SCAN+rVV10", "starting_structure": "a calculated one, made by putting other elements into a structure from the Materials Project or the Crystallography Open Database and relaxing it with the learned potential PET-OMat"}, "values": {"electron_mass_mₑ": 2.9, "electron_masses_by_direction_mₑ": {"along a": 2.0, "along c": 2.8, "along b": 6.3}, "electron_density_of_states_mass_mₑ": 2.8, "effective_density_of_conduction_states_at_300_K_per_cm3": 1.2e+20, "distance_to_the_next_conduction_band_of_its_spin_eV": 0.09, "hole_mass_mₑ": 1.4, "hole_masses_by_direction_mₑ": {"along c": 0.52, "along a": 5.3, "along b": 13}, "hole_density_of_states_mass_mₑ": 4.0, "effective_density_of_valence_states_at_300_K_per_cm3": 2e+20, "distance_to_the_next_valence_band_of_its_spin_eV": 0.3}, "ground_state": {"method": "r²SCAN+rVV10", "program": "dft", "energy_above_hull_meV_per_atom": 0, "magnetic_order": "antiferromagnetic"}, "notes_on_the_results": {"notes": ["The gap of these bands, 0.77 eV, is well under HSE06's, 1.74, so their edges may be other states than the real ones, or have other shapes.", "The magnetic cell is twice as large as the crystal's primitive cell. That folds the bands, so the next band can be the same one, brought from another wavevector.", "The remaining notes are on the crystal's structure and ground state.", "By the formula's charges, its Os has four 5d electrons, and in an octahedron spin–orbit coupling usually leaves such an ion with no moment (J = 0). So the real crystal may well have no moments on Os, and no order of them. In our tests K₂OsBr₆ and Ba₂YIrO₆ kept their moments even with the coupling, though both are really non-magnetic (Warzanowski et al., doi:10.1103/PhysRevB.108.125120, 2023; and Hammerath et al., arXiv:1707.06027, 2017)."]}, "run_times": {"this_property": ["r²SCAN+rVV10 single point with band energies, 6 runs (10 atoms, 160 k-points, spin-polarised): from 7 s (bands at 1 k-point) to 56 s (bands at 269 k-points) on 16 vCPUs (Intel Xeon), summing to 2.7 min.", "BoltzTraP2, band interpolation and Boltzmann transport (10 atoms, 10 bands, 532 irreducible k-points): 7 s on 4 vCPUs (AMD EPYC).", "Together these used 43 vCPU-minutes."]}}